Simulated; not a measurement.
{"formula": "Cs2Ag2TiS4", "space_group": "P4_2/mcm", "property": "relaxed structure and ground state", "method": {"name": "B3LYP", "program": "dft", "in_general": "The crystal is relaxed with density functional theory in a plane-wave PAW code, using B3LYP, a hybrid functional that was fitted to molecules, with a fifth of exact exchange, with spin. DFT starts from a learned potential's guess (PET-MAD or PET-OMat) where that lies near the starting structure, and from the starting structure too where the guess goes far. A few collinear magnetic orders are tried wherever a moment survives, and the relaxation keeps the starting symmetry unless such an order lowers it. All this is at 0 K, for perfectly ordered crystals, without zero-point energy, spin–orbit coupling, a Hubbard U or long-range dispersion forces. Here r²SCAN relaxes each crystal first and searches its magnetic orders. B3LYP then relaxes it again on a coarser k-mesh, and its energy is corrected to the usual mesh by the change that r²SCAN shows between the two. In HSE06, where we tested it, that leaves an error of about 2 meV per atom in an insulator, and up to 20 in a metal. Where both functionals give a crystal no moments and a gap of over 0.15 eV, and r²SCAN shows that the coarser mesh displaces its structure, that is corrected in the same way."}, "structure": {"cell": {"a": 6.249, "c": 14.185}, "sites": [["Cs", "4i", 0.2652, 0.2652, 0], ["Ag", "4e", 0, 0.5, 0.25], ["Ti", "2b", 0, 0, 0.25], ["S", "8o", 0.2078, 0.2078, 0.3474]], "relaxed_in": "B3LYP", "starting_structure": "a measured one from the Crystallography Open Database", "before_relaxation": {"space_group": "P4_2/mcm", "cell": {"a": 6.024, "c": 13.566}, "sites": [["Cs", "4i", 0.2714, 0.2714, 0], ["Ag", "4e", 0, 0.5, 0.25], ["Ti", "2b", 0, 0, 0.25], ["S", "8o", 0.2148, 0.2148, 0.3519]]}}, "values": {"volume_Å3_per_atom": 30.78, "density_g_per_cm3": 3.94, "band_gap_eV": 2.98, "least_direct_gap_eV": 3.36, "magnetic_order": "none"}, "measured": ["Measured at 153 K: a = 6.024 Å and c = 13.566 Å (Huang and Ibers, Inorganic Chemistry, 2001; COD 4319682). The relaxed volume is 12.5% larger. In the measured cell, the relaxed fractional coordinates put every atom within 0.09 Å of its measured place."], "notes_on_the_results": {"notes": ["Relaxed Cs₂Ag₂TiS₄: space group P4_2/mcm, 18 atoms in the primitive cell, 30.78 Å³ per atom, 3.94 g/cm³", "Neighbours: Cs has 8 S (4 at 3.68 and 4 at 3.96 Å) [CsS₈ cube]. Ag has 4 S at 2.63 Å and 2 Ti at 3.12 Å [AgS₄ tetrahedron, angles 92 to 121°]. Ti has 4 S at 2.30 Å and 4 Ag at 3.12 Å [TiS₄ tetrahedron]. S has 1 Ti at 2.30 Å, 2 Ag at 2.63 Å and 4 Cs (2 at 3.68 and 2 at 3.96 Å).", "Formation energy: −1.212 eV per atom, from bcc Cs (space group Im-3m), fcc Ag (space group Fm-3m), hcp Ti (space group P6_3/mmc) and orthorhombic S₈ (space group Fddd).", "Magnetism: no moments.", "r²SCAN had relaxed the crystal to 28.13 Å³ per atom.", "Band gap (B3LYP): 2.98 eV, indirect, from M to Γ. The least direct gap is 3.36 eV, at M. On this structure r²SCAN's gap is 1.95 eV, and its least direct gap is 2.18 eV."]}, "run_times": {"this_calculation": ["r²SCAN single point, 4 runs (18 atoms): from 7 s (18 k-points) to 14 s (18 k-points, spin-polarised) on 4 vCPUs (AMD EPYC), summing to 45 s.", "r²SCAN relaxation (18 atoms, 18 k-points, 4 steps): 10 s on 4 vCPUs (AMD EPYC).", "B3LYP relaxation (18 atoms, 18 k-points, 5 steps): 66 s on 16 vCPUs (AMD EPYC).", "r²SCAN single point with band energies (18 atoms, 16 k-points, bands at 30 k-points): 13 s on 16 vCPUs (Intel Xeon).", "r²SCAN single point with band energies (18 atoms, 16 k-points, bands at 11 k-points): 7 s on 4 vCPUs (AMD EPYC).", "B3LYP single point with band energies (18 atoms, 16 k-points, bands at 1 k-point): 31 s on 16 vCPUs (AMD EPYC).", "Together these used 33 vCPU-minutes."]}}